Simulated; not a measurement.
{"series": "Ions by the loss of X from BMeX2, in the gas", "what_changes": "the ligand X", "about": "These values are gathered from the members' own records, and the series may have further members that aren't given here. A pair of members is compared in the methods that have both. The methods disagree on it if two put it in opposite orders, each by more than any stated margin, and it's otherwise too close to tell if one is within that margin. Signs are counted likewise. A percentage is null where the mean size is within the margin. Agreement between methods doesn't show that they're right.", "quantities": [{"quantity": "the threshold at 0 K of dissociative attachment, with the electron on what is lost, in eV", "methods_and_checks": ["A threshold is the least energy that an electron has to bring for the parts at rest, with no barrier or resonance calculated, and a negative one means that the step gives out energy. Single points in PySCF, in a triple-zeta basis with diffuse functions (quadruple zeta for CCSD(T)), on ωB97X-D3(BJ) structures, with a shared spin–orbit shift and, unless the value is vertical, zero-point energy. A member may never have been made. Each ion has the lowest form that any start reached. Other isomers weren't searched for, and may lie lower. Thresholds of attachment aren't checked against measurements."], "members": [{"member": "e⁻ + BH2Me → BHMe + H⁻ (X = H)", "ωB97M-V": 3.71, "PBE0-D3(BJ)": 3.67, "r²SCAN-D4": 3.54, "B2GP-PLYP-D3(BJ)": 3.85, "CCSD(T)": 3.71}, {"member": "e⁻ + BMeF2 → BMeF + F⁻ (X = F)", "ωB97M-V": 4.1, "PBE0-D3(BJ)": 3.99, "r²SCAN-D4": 3.94, "B2GP-PLYP-D3(BJ)": 3.99, "CCSD(T)": 4.06}, {"member": "e⁻ + BMeCl2 → BMeCl + Cl⁻ (X = Cl)", "ωB97M-V": 1.71, "PBE0-D3(BJ)": 1.62, "r²SCAN-D4": 1.51, "B2GP-PLYP-D3(BJ)": 1.63, "CCSD(T)": 1.66}, {"member": "e⁻ + BMeBr2 → BMeBr + Br⁻ (X = Br)", "ωB97M-V": 1.16, "PBE0-D3(BJ)": 1.09, "r²SCAN-D4": 0.96, "B2GP-PLYP-D3(BJ)": 1.1, "CCSD(T)": 1.09}, {"member": "e⁻ + BMeI2 → BMeI + I⁻ (X = I)", "ωB97M-V": 0.57, "PBE0-D3(BJ)": 0.53, "r²SCAN-D4": 0.38, "B2GP-PLYP-D3(BJ)": 0.57, "CCSD(T)": 0.5}, {"member": "e⁻ + BMe(NH2)2 → BMe(NH2) + NH2⁻ (X = NH2, amido)", "ωB97M-V": 4.85, "PBE0-D3(BJ)": 4.76, "r²SCAN-D4": 4.59, "B2GP-PLYP-D3(BJ)": 4.75, "CCSD(T)": 4.7}, {"member": "e⁻ + BMe(NMe2)2 → BMe(NMe2) + NMe2⁻ (X = NMe2, dimethylamido)", "ωB97M-V": 4.24, "PBE0-D3(BJ)": 4.05, "r²SCAN-D4": 3.84, "B2GP-PLYP-D3(BJ)": 4.13, "CCSD(T)": 4.17}, {"member": "e⁻ + BMe(OH)2 → BMe(OH) + OH⁻ (X = OH, hydroxo)", "ωB97M-V": 4.65, "PBE0-D3(BJ)": 4.55, "r²SCAN-D4": 4.45, "B2GP-PLYP-D3(BJ)": 4.51, "CCSD(T)": 4.54}, {"member": "e⁻ + BMe(OMe)2 → BMe(OMe) + OCH3⁻ (X = OMe, methoxo)", "ωB97M-V": 4.29, "PBE0-D3(BJ)": 4.1, "r²SCAN-D4": 4.0, "B2GP-PLYP-D3(BJ)": 4.2, "CCSD(T)": 4.25}], "agreement": {"margin": 0.05, "all methods": {"on_each_member's_sign": {"agree": 9, "disagree": 0}, "on_each_pair's_order": {"agree": 34, "disagree": 1, "too_close_to_tell": 1}}, "PBE0-D3(BJ) against ωB97M-V": {"on_each_member's_sign": {"agree": 9, "disagree": 0}, "on_each_pair's_order": {"agree": 35, "disagree": 0, "too_close_to_tell": 1}, "mean_difference": -0.102, "mean_absolute_difference_as_percent_of_the_mean_size": 3.1, "mean_absolute_difference_in_changes_between_members_as_percent_of_their_mean_size": 3.4}, "r²SCAN-D4 against ωB97M-V": {"on_each_member's_sign": {"agree": 9, "disagree": 0}, "on_each_pair's_order": {"agree": 34, "disagree": 1, "too_close_to_tell": 1}, "mean_difference": -0.23, "mean_absolute_difference_as_percent_of_the_mean_size": 7.1, "mean_absolute_difference_in_changes_between_members_as_percent_of_their_mean_size": 4.4}, "B2GP-PLYP-D3(BJ) against ωB97M-V": {"on_each_member's_sign": {"agree": 9, "disagree": 0}, "on_each_pair's_order": {"agree": 35, "disagree": 0, "too_close_to_tell": 1}, "mean_difference": -0.0611, "mean_absolute_difference_as_percent_of_the_mean_size": 2.8, "mean_absolute_difference_in_changes_between_members_as_percent_of_their_mean_size": 4.7}, "CCSD(T) against ωB97M-V": {"on_each_member's_sign": {"agree": 9, "disagree": 0}, "on_each_pair's_order": {"agree": 35, "disagree": 0, "too_close_to_tell": 1}, "mean_difference": -0.0667, "mean_absolute_difference_as_percent_of_the_mean_size": 2.0, "mean_absolute_difference_in_changes_between_members_as_percent_of_their_mean_size": 2.7}}}, {"quantity": "the threshold at 0 K of dissociative ionisation, in eV", "methods_and_checks": ["A threshold is the least energy that an electron has to bring for the parts at rest, with no barrier or resonance calculated, and a negative one means that the step gives out energy. Single points in PySCF, in a triple-zeta basis with diffuse functions (quadruple zeta for CCSD(T)), on ωB97X-D3(BJ) structures, with a shared spin–orbit shift and, unless the value is vertical, zero-point energy. A member may never have been made. Each ion has the lowest form that any start reached. Other isomers weren't searched for, and may lie lower. The check that follows covers only the members that are marked as within it. On 16 measured thresholds of dissociative ionisation (of halomethanes, three hydrides and three carbonyls), ωB97M-V is off by a mean of 0.25 eV (2.1%), which passes the limit of 3% that was set beforehand, as do its trends."], "members": [{"member": "e⁻ + BH2Me → BHMe⁺ + H + 2 e⁻ (X = H)", "ωB97M-V": 11.31, "PBE0-D3(BJ)": 11.32, "r²SCAN-D4": 11.35, "B2GP-PLYP-D3(BJ)": 11.3, "CCSD(T)": 11.41}, {"member": "e⁻ + BMeF2 → BMeF⁺ + F + 2 e⁻ (X = F)", "ωB97M-V": 14.21, "PBE0-D3(BJ)": 14.2, "r²SCAN-D4": 14.27, "B2GP-PLYP-D3(BJ)": 14.24, "CCSD(T)": 14.32}, {"member": "e⁻ + BMeCl2 → BMeCl⁺ + Cl + 2 e⁻ (X = Cl)", "ωB97M-V": 11.82, "PBE0-D3(BJ)": 11.9, "r²SCAN-D4": 11.87, "B2GP-PLYP-D3(BJ)": 11.78, "CCSD(T)": 11.87}, {"member": "e⁻ + BMeBr2 → BMeBr⁺ + Br + 2 e⁻ (X = Br)", "ωB97M-V": 10.88, "PBE0-D3(BJ)": 11.04, "r²SCAN-D4": 11.02, "B2GP-PLYP-D3(BJ)": 10.92, "CCSD(T)": 10.99}, {"member": "e⁻ + BMeI2 → BMeI⁺ + I + 2 e⁻ (X = I)", "ωB97M-V": 9.9, "PBE0-D3(BJ)": 10.08, "r²SCAN-D4": 10.0, "B2GP-PLYP-D3(BJ)": 9.94, "CCSD(T)": 9.96}, {"member": "e⁻ + BMe(NH2)2 → BMe(NH2)⁺ + NH2 + 2 e⁻ (X = NH2, amido)", "ωB97M-V": 11.44, "PBE0-D3(BJ)": 11.46, "r²SCAN-D4": 11.33, "B2GP-PLYP-D3(BJ)": 11.44, "CCSD(T)": 11.55}, {"member": "e⁻ + BMe(NMe2)2 → BMe(NMe2)⁺ + NMe2 + 2 e⁻ (X = NMe2, dimethylamido)", "ωB97M-V": 10.24, "PBE0-D3(BJ)": 10.19, "r²SCAN-D4": 10.04, "B2GP-PLYP-D3(BJ)": 10.2, "CCSD(T)": 10.38}, {"member": "e⁻ + BMe(OH)2 → BMe(OH)⁺ + OH + 2 e⁻ (X = OH, hydroxo)", "ωB97M-V": 12.38, "PBE0-D3(BJ)": 12.39, "r²SCAN-D4": 12.36, "B2GP-PLYP-D3(BJ)": 12.4, "CCSD(T)": 12.53}, {"member": "e⁻ + BMe(OMe)2 → BMe(OMe)⁺ + OCH3 + 2 e⁻ (X = OMe, methoxo)", "ωB97M-V": 11.33, "PBE0-D3(BJ)": 11.28, "r²SCAN-D4": 11.25, "B2GP-PLYP-D3(BJ)": 11.34, "CCSD(T)": 11.52}], "agreement": {"margin": 0.05, "all methods": {"on_each_member's_sign": {"agree": 9, "disagree": 0}, "on_each_pair's_order": {"agree": 32, "disagree": 1, "too_close_to_tell": 3}}, "PBE0-D3(BJ) against ωB97M-V": {"on_each_member's_sign": {"agree": 9, "disagree": 0}, "on_each_pair's_order": {"agree": 35, "disagree": 0, "too_close_to_tell": 1}, "mean_difference": 0.0389, "mean_absolute_difference_as_percent_of_the_mean_size": 0.6, "mean_absolute_difference_in_changes_between_members_as_percent_of_their_mean_size": 6.8}, "r²SCAN-D4 against ωB97M-V": {"on_each_member's_sign": {"agree": 9, "disagree": 0}, "on_each_pair's_order": {"agree": 33, "disagree": 0, "too_close_to_tell": 3}, "mean_difference": -0.00222, "mean_absolute_difference_as_percent_of_the_mean_size": 0.8, "mean_absolute_difference_in_changes_between_members_as_percent_of_their_mean_size": 9.1}, "B2GP-PLYP-D3(BJ) against ωB97M-V": {"on_each_member's_sign": {"agree": 9, "disagree": 0}, "on_each_pair's_order": {"agree": 35, "disagree": 0, "too_close_to_tell": 1}, "mean_difference": 0.00556, "mean_absolute_difference_as_percent_of_the_mean_size": 0.2, "mean_absolute_difference_in_changes_between_members_as_percent_of_their_mean_size": 2.6}, "CCSD(T) against ωB97M-V": {"on_each_member's_sign": {"agree": 9, "disagree": 0}, "on_each_pair's_order": {"agree": 34, "disagree": 0, "too_close_to_tell": 2}, "mean_difference": 0.113, "mean_absolute_difference_as_percent_of_the_mean_size": 1.0, "mean_absolute_difference_in_changes_between_members_as_percent_of_their_mean_size": 3.5}}}, {"quantity": "the threshold at 0 K of dissociative attachment, with the electron on what remains, in eV", "methods_and_checks": ["A threshold is the least energy that an electron has to bring for the parts at rest, with no barrier or resonance calculated, and a negative one means that the step gives out energy. Single points in PySCF, in a triple-zeta basis with diffuse functions (quadruple zeta for CCSD(T)), on ωB97X-D3(BJ) structures, with a shared spin–orbit shift and, unless the value is vertical, zero-point energy. A member may never have been made. Each ion has the lowest form that any start reached. Other isomers weren't searched for, and may lie lower. Thresholds of attachment aren't checked against measurements."], "members": [{"member": "e⁻ + BH2Me → BHMe⁻ + H (X = H)", "ωB97M-V": 4.42, "PBE0-D3(BJ)": 4.38, "r²SCAN-D4": 4.4, "B2GP-PLYP-D3(BJ)": 4.48, "CCSD(T)": 4.35}, {"member": "e⁻ + BMeF2 → BMeF⁻ + F (X = F)", "ωB97M-V": 7.03, "PBE0-D3(BJ)": 7.01, "r²SCAN-D4": 7.09, "B2GP-PLYP-D3(BJ)": 7.1, "CCSD(T)": 6.99}, {"member": "e⁻ + BMeCl2 → BMeCl⁻ + Cl (X = Cl)", "ωB97M-V": 4.61, "PBE0-D3(BJ)": 4.7, "r²SCAN-D4": 4.71, "B2GP-PLYP-D3(BJ)": 4.63, "CCSD(T)": 4.48}, {"member": "e⁻ + BMeBr2 → BMeBr⁻ + Br (X = Br)", "ωB97M-V": 3.52, "PBE0-D3(BJ)": 3.73, "r²SCAN-D4": 3.74, "B2GP-PLYP-D3(BJ)": 3.65, "CCSD(T)": 3.46}, {"member": "e⁻ + BMeI2 → BMeI⁻ + I (X = I)", "ωB97M-V": 2.38, "PBE0-D3(BJ)": 2.66, "r²SCAN-D4": 2.61, "B2GP-PLYP-D3(BJ)": 2.58, "CCSD(T)": 2.32}, {"member": "e⁻ + BMe(NH2)2 → BMe(NH2)⁻ + NH2 (X = NH2, amido)", "ωB97M-V": 5.52, "PBE0-D3(BJ)": 5.44, "r²SCAN-D4": 5.29, "B2GP-PLYP-D3(BJ)": 5.46, "CCSD(T)": 5.31}, {"member": "e⁻ + BMe(NMe2)2 → BMe(NMe2)⁻ + NMe2 (X = NMe2, dimethylamido)", "ωB97M-V": 4.78, "PBE0-D3(BJ)": 4.7, "r²SCAN-D4": 4.52, "B2GP-PLYP-D3(BJ)": 4.79, "CCSD(T)": 4.69}, {"member": "e⁻ + BMe(OH)2 → BMe(OH)⁻ + OH (X = OH, hydroxo)", "ωB97M-V": 6.16, "PBE0-D3(BJ)": 6.14, "r²SCAN-D4": 6.11, "B2GP-PLYP-D3(BJ)": 6.19, "CCSD(T)": 6.07}, {"member": "e⁻ + BMe(OMe)2 → BMe(OMe)⁻ + OCH3 (X = OMe, methoxo)", "PBE0-D3(BJ)": 5.46}]}]}